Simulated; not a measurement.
{"material": "NiB", "structure_type": "space group Cmcm", "space_group": "Cmcm (63)", "method": "Plane-wave PAW DFT, on a perfect, fully ordered crystal. r²SCAN, PBEsol and RPBE each relaxed it at 0 K within its space group, and searched its primitive cell for a lower electronic or magnetic state. Each keeps its own lattice. The main method is r²SCAN, whose lattice and moments any further method takes, with no such search. Spin–orbit coupling is left out unless it's named. Each film or square line is a flawless single crystal at 295 K, with the bulk's bands, and with walls that are assumed to scatter every electron diffusely. Grain boundaries, liners, surface states and confinement are left out, so the narrowest widths only show that model's limit. It's solved in the relaxation-time approximation, in which each state takes the transport time of the nearest patch of the Fermi surface in the bulk's full Boltzmann solution for scattering by phonons. A mean is over 192 evenly spread orientations, as for long grains in series.", "lab_check": "This model passed its lab check on elemental metals' films. With diffuse faces the main method differed from 16 measured rises in resistivity of thin single-crystal films, of 6 elemental metals and nearly all from one laboratory, by 39% on average (12 too low), where our limit for passing is 50%, and gave about half of the one magnet's. It differed from 12 less certain values by a factor of 1.5 on average. An earlier study of this model missed a stricter limit on more films. Lines are unchecked. No compound has a firm check.", "conventional_cell_by_method": {"r²SCAN": {"a_A": 2.9183, "b_A": 7.3053, "c_A": 2.9629}, "PBEsol": {"a_A": 2.892, "b_A": 7.304, "c_A": 2.9688}, "RPBE": {"a_A": 2.974, "b_A": 7.411, "c_A": 3.0002}}, "primitive_cell_in_r²SCAN": {"vectors_A": [[1.4592, -3.6526, 0.0], [1.4592, 3.6526, 0.0], [0.0, 0.0, 2.9629]], "fractional_sites": [["Ni", 0.8533, 0.1467, 0.25], ["Ni", 0.1467, 0.8533, 0.75], ["B", 0.568, 0.432, 0.25], ["B", 0.432, 0.568, 0.75]]}, "largest_difference_from_a_fuller_solution_on_the_Cartesian_axes_at_5_to_20_nm_percent": {"r²SCAN": 2.2, "PBEsol": 1.9, "RPBE": 2.0}, "widths_nm": [2, 3, 4, 5, 7, 10, 15, 20, 30, 50], "mean_resistivity_uohm_cm": {"r²SCAN": {"bulk": 9.73, "film": [34.6, 27.1, 23.1, 20.6, 17.6, 15.3, 13.4, 12.4, 11.5, 10.7], "line": [66.3, 47.6, 38.2, 32.5, 25.9, 20.9, 17.0, 15.1, 13.2, 11.7]}, "PBEsol": {"bulk": 10.1, "film": [35.2, 27.6, 23.5, 21.0, 18.0, 15.7, 13.8, 12.8, 11.8, 11.1], "line": [66.9, 48.1, 38.6, 32.9, 26.3, 21.3, 17.4, 15.5, 13.5, 12.1]}, "RPBE": {"bulk": 11.2, "film": [37.3, 29.4, 25.2, 22.6, 19.4, 17.0, 15.0, 14.0, 13.0, 12.2], "line": [70.1, 50.6, 40.8, 34.8, 28.0, 22.8, 18.8, 16.8, 14.8, 13.3]}}, "least_and_most_of_the_orientations_tried_in_r²SCAN_uohm_cm": {"film": {"5 nm": [14.8, 33.2], "10 nm": [11.9, 22.2], "20 nm": [10.1, 16.5]}, "line": {"5 nm": [22.7, 47.7], "10 nm": [15.9, 29.0], "20 nm": [12.3, 19.8]}}, "by_top_face_in_r²SCAN_uohm_cm": {"(001), with the current along [100]": {"film": {"5 nm": 33.2, "10 nm": 22.2, "20 nm": 16.5}, "line": {"5 nm": 47.4, "10 nm": 28.8, "20 nm": 19.6}}, "(001), with the current at right angles to [100]": {"film": {"5 nm": 27.2, "10 nm": 18.0, "20 nm": 13.4}, "line": {"5 nm": 36.9, "10 nm": 22.7, "20 nm": 15.7}}, "(100), with the current along [001]": {"film": {"5 nm": 15.2, "10 nm": 12.0, "20 nm": 10.1}, "line": {"5 nm": 27.9, "10 nm": 17.7, "20 nm": 12.6}}, "(100), with the current at right angles to [001]": {"film": {"5 nm": 18.9, "10 nm": 14.4, "20 nm": 12.0}, "line": {"5 nm": 37.0, "10 nm": 22.7, "20 nm": 15.7}}, "(010), with the current along [100]": {"film": {"5 nm": 21.9, "10 nm": 17.3, "20 nm": 14.5}, "line": {"5 nm": 47.5, "10 nm": 28.9, "20 nm": 19.7}}, "(010), with the current at right angles to [100]": {"film": {"5 nm": 17.5, "10 nm": 12.9, "20 nm": 10.4}, "line": {"5 nm": 27.9, "10 nm": 17.7, "20 nm": 12.6}}, "(110), with the current along [001]": {"film": {"5 nm": 16.4, "10 nm": 12.4, "20 nm": 10.2}, "line": {"5 nm": 28.1, "10 nm": 17.9, "20 nm": 12.7}}, "(110), with the current at right angles to [001]": {"film": {"5 nm": 18.7, "10 nm": 14.5, "20 nm": 12.2}, "line": {"5 nm": 37.1, "10 nm": 23.0, "20 nm": 16.0}}, "(101), with the current along [10-1]": {"film": {"5 nm": 16.7, "10 nm": 13.5, "20 nm": 11.7}, "line": {"5 nm": 26.9, "10 nm": 18.6, "20 nm": 14.2}}, "(101), with the current at right angles to [10-1]": {"film": {"5 nm": 21.1, "10 nm": 15.6, "20 nm": 12.5}, "line": {"5 nm": 36.8, "10 nm": 22.6, "20 nm": 15.7}}, "(011), with the current along [100]": {"film": {"5 nm": 31.0, "10 nm": 21.4, "20 nm": 16.2}, "line": {"5 nm": 47.7, "10 nm": 29.0, "20 nm": 19.8}}, "(011), with the current at right angles to [100]": {"film": {"5 nm": 20.0, "10 nm": 14.9, "20 nm": 12.1}, "line": {"5 nm": 30.5, "10 nm": 19.7, "20 nm": 14.3}}, "(111), with the current along [1-10]": {"film": {"5 nm": 21.7, "10 nm": 15.9, "20 nm": 12.8}, "line": {"5 nm": 37.2, "10 nm": 23.0, "20 nm": 16.1}}, "(111), with the current at right angles to [1-10]": {"film": {"5 nm": 16.6, "10 nm": 13.2, "20 nm": 11.4}, "line": {"5 nm": 28.7, "10 nm": 19.1, "20 nm": 14.2}}}, "mean_resistivity_of_a_10_nm_line": {"range_across_methods_as_percent_of_their_mean": 8.7, "over_copper's_in_the_same_functional": {"r²SCAN": 2.58, "PBEsol": 2.65, "RPBE": 2.63}}, "mean_resistivity_of_a_5_nm_line": {"range_across_methods_as_percent_of_their_mean": 7.1, "over_copper's_in_the_same_functional": {"r²SCAN": 2.24, "PBEsol": 2.29, "RPBE": 2.26}}, "run_times": ["r²SCAN relaxation of the crystal, with a search for lower electronic states, in the DFT code (4 atoms): 74 s on 32 vCPUs (AMD EPYC).", "PBEsol relaxation of the crystal, with a search for lower electronic states, in the DFT code (4 atoms): 50 s on 32 vCPUs (AMD EPYC).", "RPBE relaxation of the crystal, with a search for lower electronic states, in the DFT code (4 atoms): 69 s on 32 vCPUs (Intel Xeon).", "r²SCAN phonons and phonon-limited resistivity, in the DFT code (4 atoms): 129 s on one H100.", "PBEsol phonons and phonon-limited resistivity, in the DFT code (4 atoms): 80 s on one H100.", "RPBE phonons and phonon-limited resistivity, in the DFT code (4 atoms): 70 s on one H100."]}